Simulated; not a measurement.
{"formula": "MgSiO3", "space_group": "R-3", "property": "point defect", "of": {"defect": "interstitial Si"}, "method": {"name": "HSE06 supercell at one k-point, with the atoms held where r²SCAN left them after a search in PBEsol, and corrected for its size", "program": "VASP 6.6.1, with our DFT code for the band gap and the permittivities, and pydefect 0.10.1 for the correction"}, "notes": ["Charges from +4 to −2 were calculated, in a supercell of 80 atoms whose images lie 9.5 Å apart. There, at one mean-value k-point, away from Γ, VASP relaxed 26 defect structures with PBEsol, and then, with r²SCAN, the best at each charge that the defect held. A relaxation stops, often at its first step in the second functional, once it is predicted to gain under 4 meV more in the first or 8 meV in the second, and that gain is counted. One that runs out of steps may have up to 50 meV left. The size correction (after Kumagai and Oba) uses a static permittivity of 9.2 to 9.3 by axis.", "Each charge's spin was chosen at a k-point that splits degenerate levels, and in PBEsol unless another came close there, so a higher one may be the true one. Only its likeliest places were calculated, so a lower one may have been missed. Only the nearest neighbours are listed, so longer bonds may be left out.", "The remaining notes are on the crystal's structure and ground state.", "The gap in r²SCAN is typically 20 to 30% too narrow, by our tests."], "caution": "Some of these results are doubtful; see the notes after them.", "structure": {"cell": {"a": 4.731, "c": 13.562}, "sites": [["Mg", "6c", 0, 0, 0.1404], ["Si", "6c", 0, 0, 0.3422], ["O", "18f", 0.0113, 0.3807, 0.9264]], "relaxed_in": "r²SCAN", "starting_structure": "a calculated one from the Materials Project"}, "values": {"host_band_gap_eV": 8.13, "stable_charges": null, "transition_levels": [{"charges": "+4/+1", "above_valence_band_eV": null, "below_conduction_band_eV": null}, {"charges": "+1/0", "above_valence_band_eV": 6.15, "below_conduction_band_eV": 1.98}, {"charges": "0/-2", "above_valence_band_eV": 6.98, "below_conduction_band_eV": 1.15}]}, "ground_state": {"method": "r²SCAN", "program": "our DFT code", "energy_above_hull_meV_per_atom": 109, "magnetic_order": "none"}, "notes_on_the_results": {"notes": ["VASP then ran HSE06 on seven of the defect's structures and on the perfect cell, with the atoms held. Those are the states that were stable in r²SCAN or might become so, and the hybrid hasn't tested any other charge. The valence-band top is the perfect cell's highest level, moved by r²SCAN's step from its k-point to the true top, and the gap of 8.1 eV is HSE06's by our DFT code.", "The study in r²SCAN has these doubts. The closed shell at a charge of +2 came out unstable beside a stable open one, from whose structure it wasn't started. So a lower form or spin of it may have been missed, and its energy and levels aren't settled. The hybrid ran only on its structures, so a level beside a charge of +2 isn't settled here either.", "As the Fermi level rises through the gap, the defect's charge seems to go from +4 to +1, then 0, then −2. (+4/+1) isn't settled, and came out 4.94 eV above the valence-band top and 3.19 eV below the conduction-band bottom. It takes more than one electron at once (negative U), and there the charge +3 lies 1.40 eV higher and +2 lies 0.34 eV higher. (+1/0) lies 6.15 eV above the valence-band top and 1.98 eV below the conduction-band bottom. (0/−2) lies 6.98 eV above the valence-band top and 1.15 eV below the conduction-band bottom. It takes more than one electron at once (negative U), and there the charge −1 lies 0.31 eV higher.", "Counting from the valence-band top, the study from r²SCAN's energies, in the same gap, has (+4/+1) at 4.91 eV; (+1/0) at 6.37 eV; (0/−2) at 7.00 eV. Not all of that study's levels are settled.", "At a charge of +1, with one unpaired electron and 49% of the atoms' spin on one Si, it has 3 O at 1.77 Å and 1 Si at 2.10 Å, and one Mg atom has moved 1.4 Å away from it. At a charge of 0, it has 3 O at 1.95 Å and 1 Si at 2.08 Å. At a charge of +4, it has 6 O at 1.77 Å. At a charge of −2, it has 1 O at 1.63 Å, and one O atom has moved 1.0 Å away from it.", "At a charge of 0, HSE06 leaves a force of 0.9 eV/Å, net of any in the perfect cell, on an atom, so that state might gain up to some tenths of an eV by relaxing.", "HSE06 often makes so wide a gap too narrow, by a few tenths of an eV or, in the widest, by over 2 eV, so levels may lie further from one edge or both than is given, and one just inside the true gap may be missed.", "The remaining notes are on the crystal's structure and ground state.", "The crystal lies 109 meV per atom above another structure of this formula, a measured one (COD 1548551) in space group P2_1/c."], "on_the_method": {"known_error": "This sort of defect wasn't checked systematically, but donors' levels deeper than 0.1 eV were 0.3 eV from measured ones on average, and anion vacancies' 0.5 eV."}}, "run_times": {"this_property": ["Our DFT code, r²SCAN single point (10 atoms, 100 k-points): 5 s on 4 vCPUs (AMD EPYC).", "Our DFT code, HSE06 single point with band energies (10 atoms, 4×4×4 k-mesh, bands at 1 k-point): 11 s on 16 vCPUs (AMD EPYC).", "Our DFT code, r²SCAN single point with band energies (10 atoms, 6×6×6 k-mesh, bands at 4 k-points): 7 s on 4 vCPUs (AMD EPYC).", "Our DFT code, r²SCAN DFPT Γ-point phonons, permittivity and Born charges with their ground state (10 atoms, 100 k-points, further k-points of its own for the field's response): 11 s on 16 vCPUs (AMD EPYC).", "pydefect, finite-size charge corrections, 33 runs: 2 to 3 s each on 4 vCPUs, summing to 68 s.", "Its runs, timed or not, include those on the perfect crystal, and the semilocal search for the defect's structures."]}}